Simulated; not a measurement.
{"formula": "Cs3CeAc2O6", "space_group": "C2/m", "property": "band gap", "method": {"name": "HSE06, without phonons or spin–orbit coupling", "program": "dft", "known_error": "We have no test on such magnets, and in our tests on 44 magnetic insulators of 3d metals HSE06 missed the measured gap by 0.7 eV on average."}, "notes": ["Spin–orbit coupling, which is left out, splits a partly filled f shell, and may change this gap markedly.", "Coordinates of k are in the reciprocal axes of the conventional cell.", "The remaining notes are on the crystal's structure and ground state.", "r²SCAN+U can choose the wrong magnetic order, or give one to a crystal that really has none."], "caution": "The crystal's structure or ground state is in some doubt; see the notes after the results.", "values": {"band_gap_eV": 1.71, "gap_type": "direct", "valence_top_at": "zone-boundary point k = (0, 1, 0)", "conduction_bottom_at": "zone-boundary point k = (0, 1, 0)", "least_direct_gap_eV": 1.71, "band_gap_with_spin_orbit_eV": null, "sizes_of_the_largest_moments_within_atomic_spheres_μB": {"Ce": 0.94}}, "structure": {"cell": {"a": 6.649, "b": 11.515, "c": 7.271, "beta": 107.69}, "sites": [["Cs", "2a", 0, 0, 0], ["Cs", "4g", 0, 0.3355, 0], ["Ce", "2d", 0, 0.5, 0.5], ["Ac", "4h", 0, 0.1668, 0.5], ["O", "4i", 0.2355, 0, 0.6737], ["O", "8j", 0.2184, 0.3391, 0.6728]], "relaxed_in": "r²SCAN+U (U = 1 eV on Ce)", "starting_structure": "a calculated one from the Alexandria database"}, "ground_state": {"method": "r²SCAN+U", "program": "dft", "energy_above_hull_meV_per_atom": 6, "band_gap_eV": 0.33, "band_gap_with_spin_orbit_eV": 0.31, "magnetic_order": "ferromagnetic", "kind_of_order_is_decided_in_this_method": false}, "notes_on_the_results": {"notes": ["Both edges belong to the majority spin.", "The valence bands are as high at Γ, to within 0.01 eV.", "HSE06 with spin–orbit coupling isn't set up here for magnets. The change that the coupling makes in r²SCAN+U would leave a gap of 1.68 eV, but what it does to this partly filled shell there needn't hold in HSE06.", "The remaining notes are on the crystal's structure and ground state.", "The magnetic order is undecided, since the lowest states are too close to rank with confidence."]}, "run_times": {"this_property": ["HSE06 single point with band energies (12 atoms, 30 k-points, bands at 4 k-points, spin-polarised): 7.2 min on 32 vCPUs (Intel Xeon)."]}}